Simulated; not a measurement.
{"formula": "Sb2S3", "space_group": "Pnma", "property": "sound speeds, the Debye temperature, and rough estimates of the thermal conductivity", "method": {"name": "Christoffel's equation for sound, starting from the crystal as relaxed in PBEsol", "program": "dft", "run_in": "PBEsol", "by_quantity": ["Debye temperature, longitudinal speed of sound, transverse speed of sound: PBEsol, from the elastic constants"], "in_general": "The elastic constants, from strained cells in the ground state's own method, give the speeds and the Debye temperature. Cahill's model gives the conductivity of a glass, and Slack's formula a rough one for the crystal, with no scattering calculated and the anharmonicity guessed from Poisson's ratio. In our test on 51 measured crystals, with r²SCAN's elastic constants, Slack's was typically off by a factor of 2.6, either way. The ground state's own program gives the stresses. Our own scripts fit the elastic constants to them, and apply the published formulas."}, "caution": "Some of these results are doubtful; see the notes after them.", "values": {"longitudinal_sound_speed_of_a_polycrystal_in_km/s": 3.35, "shear_sound_speed_of_a_polycrystal_in_km/s": 1.92, "Debye_mean_of_the_sound_speeds_in_km/s": 2.06, "highest_sound_speed_in_any_direction_in_km/s": 4.5, "lowest_sound_speed_in_any_direction_in_km/s": 1.34, "acoustic_impedance_of_a_polycrystal_in_MRayl": 16.0, "Debye_temperature_from_the_elastic_constants_in_K": 214, "least_lattice_thermal_conductivity_at_300_K_by_Cahill's_model_in_W/(m_K)": 0.47, "lattice_thermal_conductivity_at_300_K_by_Slack's_formula_in_W/(m_K)": 1.2}, "structure": {"cell": {"a": 11.289, "b": 3.83, "c": 10.924}, "sites": [["Sb", "4c", 0.0247, 0.25, 0.1739], ["Sb", "4c", 0.3474, 0.25, 0.9675], ["S", "4c", 0.0484, 0.25, 0.6266], ["S", "4c", 0.2096, 0.25, 0.3086], ["S", "4c", 0.3744, 0.25, 0.5577]], "relaxed_in": "PBEsol", "starting_structure": "a measured one from the Crystallography Open Database"}, "notes_on_the_results": {"notes": ["Sound, from the elastic constants by the DFT code's PBEsol: in a polycrystal 3.35 km/s lengthwise and 1.92 in shear, from a bulk modulus of 30.1 GPa, a shear modulus of 17.7 GPa and a density of 4.78 g/cm³. Its acoustic impedance is 16.0 MRayl.", "The three waves' speeds in km/s are 2.59, 1.86 and 1.34 along a; 4.50, 2.58 and 1.34 along b; 3.49, 2.58 and 1.86 along c. Over all directions they range from 1.34 to 4.50.", "Debye temperature: 214 K, from a mean speed of 2.06 km/s, which is over the single crystal's directions and weights the slowest waves most.", "Cahill's model gives 0.47 W/(m K) at 300 K for the conductivity that its lattice would have as a glass, which is roughly the least that it could have.", "Slack's formula gives 1.2 W/(m K) at 300 K, for 20 atoms in the primitive cell and a Grüneisen parameter of 1.52, which is only guessed from Poisson's ratio, 0.25. No scattering of phonons was calculated.", "Its strongest bonds join up in one direction at most, so the forces between its chains, molecules, ions or lone atoms set most of its speeds. Vibrations, which are left out, would soften those forces. PBEsol has no long-range dispersion forces, so any speed that rests on contacts between neutral layers, chains or molecules is unsure."], "on_the_method": {"caveats": ["Its strongest bonds join up in one direction at most, so the forces between its chains, molecules, ions or lone atoms set most of its speeds. Vibrations, which are left out, would soften those forces. PBEsol has no long-range dispersion forces, so any speed that rests on contacts between neutral layers, chains or molecules is unsure."]}}, "run_times": {"this_calculation": ["PBEsol relaxation in a fixed cell for the elastic constants, 7 runs (20 atoms, 40 k-points): from 10 s (3 steps) to 96 s (7 steps) on 16 vCPUs (Intel Xeon), summing to 5.2 min."]}}